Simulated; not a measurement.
{"formula": "CsIO3", "space_group": "Pmn2_1", "property": "infrared spectrum", "method": {"name": "r²SCAN, from the harmonic vibrations at Γ and the Born charges", "program": "dft", "known_error": "In our tests of r²SCAN on 200 measured infrared and Raman lines of 41 crystals, half of the frequencies were within 1.6% and nine in ten within 7%, soft ones worst, but no intensity was compared with a measurement."}, "notes": ["By symmetry, the optical modes are 6A2, seen in Raman spectra alone; and 8A1 + 5B1 + 8B2, seen in both Raman and infrared spectra.", "Only a few kinds of bond are examined in naming a mode's motion, so it may also stretch others.", "The lines are at their harmonic, transverse frequencies. Stability away from Γ wasn't calculated. Intensities are areas, averaged over directions and for a mole of the formula as it's written. A relative one has the largest as 100, and is null where symmetry forbids the line. Brackets give the direction of the field that is absorbed. Only the main shares of the kinetic energy are given.", "The values leave out spin–orbit coupling.", "The remaining notes are on the crystal's structure and ground state.", "The gap in r²SCAN is typically 20 to 30% too narrow, by our tests."], "values": {"infrared_active_lines": 21, "strongest_line_cm-1": 742, "its_intensity_km_per_mol": 671, "total_intensity_km_per_mol": 1921, "highest_polar_longitudinal_frequency_cm-1": 808, "lines": [{"frequency_cm-1": 46, "symmetry": "A2", "relative_intensity": null, "raman_active": true, "kinetic_energy": "Cs 61%, I 23%, O 16%"}, {"frequency_cm-1": 54, "symmetry": "A1 (∥ c)", "relative_intensity": 0, "raman_active": true, "kinetic_energy": "Cs 91%"}, {"frequency_cm-1": 56, "symmetry": "B2 (∥ b)", "relative_intensity": 0, "raman_active": true, "kinetic_energy": "Cs 84%"}, {"frequency_cm-1": 72, "symmetry": "A1 (∥ c)", "relative_intensity": 0, "raman_active": true, "kinetic_energy": "I 64%, O 27%", "motion": "shifts IO₃ groups"}, {"frequency_cm-1": 78, "symmetry": "B2 (∥ b)", "relative_intensity": 3, "raman_active": true, "kinetic_energy": "Cs 57%, I 32%"}, {"frequency_cm-1": 79, "symmetry": "B1 (∥ a)", "relative_intensity": 4, "raman_active": true, "kinetic_energy": "Cs 57%, I 31%"}, {"frequency_cm-1": 79, "symmetry": "A1 (∥ c)", "relative_intensity": 3, "raman_active": true, "kinetic_energy": "Cs 56%, I 32%"}, {"frequency_cm-1": 87, "symmetry": "A2", "relative_intensity": null, "raman_active": true, "kinetic_energy": "O 56%, Cs 33%"}, {"frequency_cm-1": 108, "symmetry": "A2", "relative_intensity": null, "raman_active": true, "kinetic_energy": "O 62%, I 32%", "motion": "turns IO₃ groups"}, {"frequency_cm-1": 108, "symmetry": "B2 (∥ b)", "relative_intensity": 0, "raman_active": true, "kinetic_energy": "I 54%, O 31%, Cs 15%", "motion": "shifts IO₃ groups"}, {"frequency_cm-1": 117, "symmetry": "B1 (∥ a)", "relative_intensity": 0, "raman_active": true, "kinetic_energy": "O 99%", "motion": "turns IO₃ groups"}, {"frequency_cm-1": 137, "symmetry": "A1 (∥ c)", "relative_intensity": 2, "raman_active": true, "kinetic_energy": "O 90%", "motion": "turns IO₃ groups"}, {"frequency_cm-1": 142, "symmetry": "A2", "relative_intensity": null, "raman_active": true, "kinetic_energy": "O 88%", "motion": "turns IO₃ groups"}, {"frequency_cm-1": 147, "symmetry": "B1 (∥ a)", "relative_intensity": 4, "raman_active": true, "kinetic_energy": "O 94%", "motion": "turns IO₃ groups"}, {"frequency_cm-1": 163, "symmetry": "B2 (∥ b)", "relative_intensity": 3, "raman_active": true, "kinetic_energy": "O 83%, I 17%", "motion": "turns IO₃ groups"}, {"frequency_cm-1": 300, "symmetry": "A1 (∥ c)", "relative_intensity": 3, "raman_active": true, "kinetic_energy": "O 93%", "motion": "bends IO₃ groups"}, {"frequency_cm-1": 305, "symmetry": "A2", "relative_intensity": null, "raman_active": true, "kinetic_energy": "O 92%", "motion": "bends IO₃ groups"}, {"frequency_cm-1": 305, "symmetry": "B1 (∥ a)", "relative_intensity": 9, "raman_active": true, "kinetic_energy": "O 92%", "motion": "bends IO₃ groups"}, {"frequency_cm-1": 316, "symmetry": "B2 (∥ b)", "relative_intensity": 11, "raman_active": true, "kinetic_energy": "O 91%", "motion": "bends IO₃ groups"}, {"frequency_cm-1": 338, "symmetry": "A1 (∥ c)", "relative_intensity": 17, "raman_active": true, "kinetic_energy": "O 81%, I 19%", "motion": "bends IO₃ groups"}, {"frequency_cm-1": 352, "symmetry": "B2 (∥ b)", "relative_intensity": 5, "raman_active": true, "kinetic_energy": "O 85%", "motion": "bends IO₃ groups"}, {"frequency_cm-1": 739, "symmetry": "A1 (∥ c)", "relative_intensity": 31, "raman_active": true, "kinetic_energy": "O 87%", "motion": "stretches I–O antisymmetrically"}, {"frequency_cm-1": 742, "symmetry": "B1 (∥ a)", "relative_intensity": 100, "raman_active": true, "kinetic_energy": "O 87%", "motion": "stretches I–O antisymmetrically"}, {"frequency_cm-1": 747, "symmetry": "B2 (∥ b)", "relative_intensity": 72, "raman_active": true, "kinetic_energy": "O 88%", "motion": "stretches I–O"}, {"frequency_cm-1": 768, "symmetry": "A1 (∥ c)", "relative_intensity": 16, "raman_active": true, "kinetic_energy": "O 92%", "motion": "stretches I–O symmetrically"}, {"frequency_cm-1": 771, "symmetry": "A2", "relative_intensity": null, "raman_active": true, "kinetic_energy": "O 86%", "motion": "stretches I–O antisymmetrically"}, {"frequency_cm-1": 797, "symmetry": "B2 (∥ b)", "relative_intensity": 2, "raman_active": true, "kinetic_energy": "O 91%", "motion": "stretches I–O"}]}, "structure": {"cell": {"a": 6.644, "b": 4.676, "c": 6.636}, "sites": [["Cs", "2a", 0, 0.0041, 0], ["I", "2a", 0, 0.522, 0.4829], ["O", "2a", 0, 0.9066, 0.5185], ["O", "4b", 0.2095, 0.4865, 0.3095]], "relaxed_in": "r²SCAN", "starting_structure": "a calculated one from the Materials Project"}, "ground_state": {"method": "r²SCAN", "program": "dft", "energy_above_hull_meV_per_atom": 0, "magnetic_order": "none"}, "notes_on_the_results": {"notes": ["The Born charges, as means over directions and each element's atoms, are 1.35 for Cs, 3.25 for I and −1.53 for O. A line's dipole needn't follow from the mean Born charges, since their principal values run from 2.45 to 3.67 for I and from −2.62 to −1.00 for O."]}, "run_times": {"this_property": ["r²SCAN DFPT Γ-point phonons, permittivity and Born charges with their ground state (10 atoms, 48 k-points, further k-points of its own for the field's response): 19 s on 16 vCPUs (AMD EPYC)."]}}